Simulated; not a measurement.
{"formula": "Cu3BSe4", "space_group": "I-42m", "property": "optical response and colour of a metal", "method": {"name": "r²SCAN", "program": "dft", "known_error": "In our tests on 21 metals, its reflectance near 633 nm missed the measured one by 4 percentage points in the median, but by 19 to 28 in copper, TiN and AuAl₂, and in an earlier test by 38 in VN."}, "notes": ["The spectrum is that of independent particles, without local fields or spin–orbit coupling. The free electrons' damping isn't calculated, but taken as 0.1 eV. The transitions between bands are smeared by 0.1 eV, and their lifetimes, which would smooth peaks and dips, are left out.", "A reflectance is a flat surface's at normal incidence, and the colour is that of its mirror reflection in daylight. They and ε are means over polarisations. The film is free-standing and has that mean ε, and the sunlight is AM1.5G. The sphere is far smaller than the wavelength, and a value for a range is a mean over photon energy. The dip is the lowest clear local minimum from 390 to 750 nm, and its place is only rough.", "r²SCAN puts the filled d bands of Cu too high, so any transitions from them begin too low, in a true metal by some tenths of an eV.", "The lowest plasmon is taken as the first energy at which ε₁ rises through zero with an ε₂ under 2, or under 5 if that zero is sharp. The strongest peak of energy loss can lie far higher."], "values": {"unscreened_plasma_energy_of_free_electrons_eV": 3.1, "least_unscreened_plasma_energy_over_polarisations_eV": 2.95, "polarisation_of_plasmon_and_onset": "along c", "lowest_plasmon_eV": 2.05, "interband_onset_eV": null, "width_of_clear_window_above_plasmon_eV": 0.42, "reflectance_percent": {"450 nm": 9, "550 nm": 5, "633 nm": 42, "650 nm": 48}, "permittivity_at_633_nm": {"ε1": -1.3, "ε2": 1.6}, "dip_in_reflectance": {"wavelength_nm": 540, "reflectance_percent": 4}, "interband_ε2": {"0.5 eV": 52, "0.75 eV": 29, "1 eV": 18, "1.25 eV": 7.3, "1.5 eV": 2.5, "2 eV": 1.3, "3 eV": 0.24, "5 eV": 8.5}, "plasmonic_quality_−ε1/ε2_at_633_nm": 0.81, "colour_CIELAB": {"L*": 43, "a*": 44, "b*": 11, "C*": 45}, "sunlight_absorbed_by_an_opaque_piece_percent": 50, "daylight_through_a_10_nm_film_percent": 89, "width_of_hyperbolic_range_eV": 0.0, "absorption_of_a_small_sphere_in_water_um2_per_um3": {"400 to 700 nm": 18, "700 to 1350 nm": 22}, "mean_interband_ε2_from_800_to_2500_nm": 20}, "structure": {"cell": {"a": 5.294, "c": 10.583}, "sites": [["Cu", "2a", 0, 0, 0], ["Cu", "4d", 0, 0.5, 0.25], ["B", "2b", 0, 0, 0.5], ["Se", "8i", 0.2248, 0.2248, 0.3859]], "relaxed_in": "r²SCAN", "starting_structure": "a calculated one from the Alexandria database"}, "ground_state": {"method": "r²SCAN", "program": "dft", "energy_above_hull_meV_per_atom": 0, "magnetic_order": "none"}, "notes_on_the_results": {"notes": ["The free electrons' plasma energy is 3.10 eV (3.0 across c and 3.4 along c). The plasmon is given for light polarised along c, where the crystal conducts best. With the transitions between bands, the lowest plasmon lies at 2.05 eV, where that polarisation's ε₁ rises through zero and ε₂, with the free electrons' part, is 1.1. By axis, the lowest plasmons are: 2.15 eV across c and 2.05 eV along c.", "Up to 8 eV, the mean ε₂ of the transitions between bands has local peaks of 1.3 at 2.6 eV and 8.6 at 5.1 eV. For light polarised along c, the ε₂ of the transitions between bands is already over 1 at 0.3 eV, the lowest energy that is looked at, so no onset is given. But it falls under 1 higher up. Counting only energies below 5 eV, it stays there longest from 2.59 eV, and that stretch ends at 3.25 eV. It stays under 1 from the plasmon up to 2.47 eV, which is a clear window of 0.42 eV.", "At 633 nm, by axis, ε is −1.6 + 1.7i across c and −0.73 + 1.4i along c. Depending on the polarisation, it reflects 46% across c and 33% along c, a contrast of 13 points.", "Between 0.5 and 5 eV, a small sphere of it in water absorbs with its most prominent peak at 1.80 eV, where its cross-section for each volume is 75 μm² per μm³ and ε is −3.1 + 2.3i for the polarisation that absorbs most. The sphere's plasmon needs ε₁ near −3.5 and a small ε₂.", "From 2.05 eV to 2.15 eV, ε₁ is negative for one polarisation and positive for another. But to count as hyperbolic it has to be larger in size than ε₂ in both, and no such range is 0.05 eV wide. Within that stretch it comes nearest at 2.09 eV, where ε is −0.51 + 1.3i across c and 0.36 + 0.92i along c."]}, "run_times": {"this_property": ["r²SCAN single point with independent-particle optics (8 atoms, 392 k-points, 44 empty bands, k·p interpolation between the k-points): 11 min on 4 vCPUs (Intel Xeon 6975P-C)."]}}